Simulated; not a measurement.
{"what": "Modifying a surface, as before an etch: N replaced by 2 O, on bare TiN(100)", "coverage": "6 exchanges in the cell, which is 8.4 per nm², or 3/4 for each (1×1) cell of the unreconstructed face", "series": "The coverage changes, through 1, 2, 4, 6 and 8 in the cell.", "method": "Plane-wave PAW DFT in our DFT code, with a smooth cutoff centred on 570 eV, a shifted 4×4 mesh, a dipole correction, and Gaussian smearing of 0.2 eV, extrapolated to zero. Slabs and gases were relaxed in r²SCAN+rVV10. RPBE and rev-vdW-DF2 are single points on the r²SCAN+rVV10 structures and lattice, and of those only rev-vdW-DF2 has dispersion. The cell keeps the untreated lattice, so a modified layer can be strained. Energies have no zero-point, thermal or spin–orbit terms, and none is a barrier. Each slab's energy had a search for lower electronic states, spin-polarised ones included. Each gas is the lowest of a few shapes, in each functional's own lowest spin, which needn't be the measured ground state.", "starting_surface": "Ti₃₂N₃₂, over 71.4 Å². The slab was cut from the bulk crystal, with 4 atomic layers. The lowest 2 are held at the bulk's places.", "search": "Basin hopping with short anneals, on the learned potentials PET-MAD-XS and PET-MAD-S (1.6), which have no spin, tried 15,290 structures, with the added atoms on the surface, in its bonds and beneath it. From the lowest, 200 more were tried on another learned potential. The lowest structures on like materials and at a neighbouring coverage (after a further search) were also tried here, first on a learned potential. The surface's own atoms could move, but none was added or lost beyond the exchange, which fixes only the net composition. A structure didn't count if a molecule had come off, if two like added atoms had bonded, if one lay among the held atoms, or if it stood over 6 Å above the starting top. DFT calculated 19 of them and relaxed 3, with PET-MAD-S choosing the optimiser's steps. DFT ranked them without spin, apart from the few that had a search for lower states, and then tried 16 of the others again with spin. The lowest in this cell needn't be the real surface's form, nor one that it can reach.", "known_errors": "This surface's values haven't been checked against measurements. On elemental metals, r²SCAN+rVV10 overbound 14 measured adatoms by a mean 12% of their bonds (0.41 eV), and RPBE erred by 5%. Against nine measured enthalpies of reactions among main-group gases, the bare electronic energies were off by a mean 2% (0.16 eV) in r²SCAN+rVV10, 8% in RPBE, 5% in rev-vdW-DF2 and 2% in HSE06. Against four of tungsten's fluorides, which also lack spin–orbit coupling, r²SCAN+rVV10 overbound by a mean 7% (0.9 eV). Removal energies haven't been checked against measurements, and aren't etch rates. They can jump by several eV between coverages, with how well the hole heals. Of about 1,600 whose remaining atoms another calculation also reached, a fifth were over 10% lower with the rest in its lowest known form. RPBE's removal energies can be far below the others'. In one test each on Si, TiN and HfO₂, relaxing the slabs in RPBE at its own volume raised them by 1, 5 and 19% (up to 0.65 eV), which closed under a fifth of that difference. A second search, twice as hard and from another seed, ended over 0.05 eV a cell above or below the first in 3 of 78 plain overlayers, and in 33 of 76 rebuilt layers. Those 33 differed by a median 3% of the mean reaction energy (0.04 eV), and four by over 10%. On the same structures and one k-point, VASP differed from our DFT code by a mean 0.7% in both 173 reaction energies (0.01 eV) and 100 removal energies (0.03 eV). Lower structures can still have been missed. A rebuilt layer's shift of levels depends on the structure that its search ended in, which all the methods share. In 76 such layers a second search moved it by a mean 22% (0.24 eV) in r²SCAN+rVV10, and by up to 2 eV, with a change of sign. It moved 78 plain overlayers' shifts by a mean 4%, and seven of those by 0.05 to 0.5 eV. We relaxed six structures on this face again in r²SCAN+rVV10, on a slab with two more free layers. That raised their mean reaction energies by 1 to 5% (0.05 to 0.13 eV), and moved their changes of the work function by at most 4%.", "lowest_structure_in_r²SCAN+rVV10": "Back bonds broken in the cell, besides those of the atoms that were exchanged: 6. Added atoms that lie beneath a neighbour: 2. Atoms other than H, N, O, S and halogens that lie over 1.2 Å from the starting places that they best match: 4 Ti (up to 3.1 Å; 4 lifted by over 1.5 Å, and at most 1.9).", "reaction_energies_eV (negative is downhill)": [{"reaction": "N(surface) + 2 H₂O(g) → 2 O(surface) + NH₃(g) + 1/2 H₂(g)", "mean_from_the_starting_surface": {"r²SCAN+rVV10": -2.36, "RPBE": -1.94, "rev-vdW-DF2": -2.08}, "methods_on_its_sign": "they agree", "mean_from_4_to_6_in_the_cell": {"r²SCAN+rVV10": -2.69, "RPBE": -2.5, "rev-vdW-DF2": -2.4}}, {"reaction": "N(surface) + O₂(g) → 2 O(surface) + 1/2 N₂(g)", "mean_from_the_starting_surface": {"r²SCAN+rVV10": -6.33, "RPBE": -5.85, "rev-vdW-DF2": -6.09}, "methods_on_its_sign": "they agree"}], "taking_off_an_atom": {"about": "The energy to take one atom of the surface into the gas, alone or with ligands from within 5 Å. PET-MAD-S ranked up to 12 unlike atoms that have enough within that reach, mostly with only their own and the nearest others, and DFT relaxed what the easiest of those left behind. That had no further search, so each value is an upper bound on its reaction's energy in this cell. A lone atom was taken from a modified site. Bonds and moves are net changes, since a like atom can drop into the hole. Only these products were tried.", "from_this_surface": [{"leaves_as": "Ti(g)", "its_unpaired_electrons_in_r²SCAN+rVV10": 4, "energy_eV": {"r²SCAN+rVV10": 8.05, "RPBE": 7.3, "rev-vdW-DF2": 8.62}, "methods_on_the_sign": "they agree", "bonds_cut": {"Ti–N": 2, "Ti–O": 4}, "atoms_tried": 5, "largest_move_of_the_rest_Å": 0.44}, {"leaves_as": "TiO₂(g)", "its_unpaired_electrons_in_r²SCAN+rVV10": 0, "energy_eV": {"r²SCAN+rVV10": 10.17, "RPBE": 7.16, "rev-vdW-DF2": 9.2}, "methods_on_the_sign": "they agree", "bonds_cut": {"Ti–N": 1, "Ti–O": 6}, "its_ligands": "It had 2 of its 2 ligands already.", "atoms_tried": 5, "largest_move_of_the_rest_Å": 0.34}, {"leaves_as": "NO(g)", "its_unpaired_electrons_in_r²SCAN+rVV10": 1, "energy_eV": {"r²SCAN+rVV10": 10.26, "RPBE": 8.24, "rev-vdW-DF2": 9.71}, "methods_on_the_sign": "they agree", "bonds_cut": {"Ti–N": 6, "Ti–O": 3}, "its_ligands": "It had none of its 1 ligand, and took 1 from other atoms.", "atoms_tried": 4, "largest_move_of_the_rest_Å": 0.17}], "from_the_starting_surface": [{"leaves_as": "Ti(g)", "its_unpaired_electrons_in_r²SCAN+rVV10": 4, "energy_eV": {"r²SCAN+rVV10": 8.52, "RPBE": 8.07, "rev-vdW-DF2": 9.17}, "methods_on_the_sign": "they agree", "bonds_cut": {"Ti–N": 5}, "atoms_tried": 1, "largest_move_of_the_rest_Å": 0.13}]}, "the_modified_layer": {"about": "All in r²SCAN+rVV10, as means over each group. For the surface's own atoms, two numbers are the values before and after the modification. Bonds are judged by distance. A back bond joins two of the starting surface's atoms, other than H and terminal groups, and counts as broken once it's 25% longer or another atom has gone into it. ICOHP (more negative for a stronger covalent bond, and not a bond energy) and the bond order ICOBI come from our DFT code's own, still provisional projection, and compare only between bonds of the same elements. Bader's charges are left out where their basins are in doubt. Löwdin's depend on the projection, and show only trends.", "added_atoms": [{"atoms": "5 O, bonded to 3 Ti", "height_over_those_Å": 0.81, "Bader_charge_e": -1.25, "Löwdin_charge_e": -0.73, "O–Ti": {"length_Å": 1.979, "range_Å": [1.87, 2.19], "ICOHP_eV": -4.14, "ICOBI": 0.61}}, {"atoms": "3 O, bonded to 2 Ti", "height_over_those_Å": 0.55, "Bader_charge_e": -1.17, "Löwdin_charge_e": -0.71, "O–Ti": {"length_Å": 1.822, "ICOHP_eV": -6.04, "ICOBI": 0.94}}, {"atoms": "2 O, bonded to 3 Ti, with at least one of those over 0.6 Å above it", "height_over_those_Å": 0.05, "Bader_charge_e": -1.21, "Löwdin_charge_e": -0.69, "O–Ti": {"length_Å": 1.953, "range_Å": [1.81, 2.03], "ICOHP_eV": -4.33, "ICOBI": 0.63}}, {"atoms": "2 O, bonded to 4 Ti", "height_over_those_Å": 0.53, "Bader_charge_e": -1.32, "Löwdin_charge_e": -0.8, "O–Ti": {"length_Å": 2.125, "range_Å": [1.98, 2.31], "ICOHP_eV": -2.98, "ICOBI": 0.41}}], "lowest_and_highest_added_atom_over_the_starting_top_Å": [-0.14, 2.25], "mean_distance_to_the_nearest_like_added_atom_Å": {"O": 2.78}, "the_surface's_atoms": [{"atoms": "6 Ti, bonded to 1 O of the added atoms", "rise_Å": 0.0, "Bader_charge_e": [1.78, 1.91], "change_of_Löwdin_charge_e": 0.13, "back_bonds_an_atom": {"before": 6.0, "kept": 5.0, "lost_in_the_exchange": 1.0}, "kept_back_bonds": {"to": "N", "length_Å": [2.11, 2.11], "ICOHP_eV": [-3.11, -3.27], "ICOBI": [0.426, 0.488]}}, {"atoms": "1 Ti, bonded to 3 O of the added atoms", "rise_Å": 0.08, "Bader_charge_e": [1.84, 1.96], "change_of_Löwdin_charge_e": 0.12, "back_bonds_an_atom": {"before": 5.0, "kept": 3.0, "lost_in_the_exchange": 2.0}, "kept_back_bonds": {"to": "N", "length_Å": [2.073, 2.046], "ICOHP_eV": [-3.61, -3.73], "ICOBI": [0.599, 0.587]}}, {"atoms": "2 lifted Ti, bonded to 3 O of the added atoms", "rise_Å": 1.94, "Bader_charge_e": [1.84, 2.06], "change_of_Löwdin_charge_e": 0.28, "back_bonds_an_atom": {"before": 5.0, "kept": 1.0, "broken": 1.0, "lost_in_the_exchange": 3.0}, "kept_back_bonds": {"to": "N", "length_Å": [2.119, 1.881], "ICOHP_eV": [-3.38, -5.33], "ICOBI": [0.548, 0.969]}}, {"atoms": "3 Ti, bonded to 4 O of the added atoms", "rise_Å": 0.01, "Bader_charge_e": [1.84, 2.02], "change_of_Löwdin_charge_e": 0.18, "back_bonds_an_atom": {"before": 5.0, "kept": 1.7, "lost_in_the_exchange": 3.3}, "kept_back_bonds": {"to": "N", "length_Å": [2.041, 2.002], "ICOHP_eV": [-3.77, -4.15], "ICOBI": [0.633, 0.682]}}, {"atoms": "2 lifted Ti, bonded to 4 O of the added atoms", "rise_Å": 1.81, "Bader_charge_e": [1.84, 2.24], "change_of_Löwdin_charge_e": 0.42, "back_bonds_an_atom": {"before": 5.0, "kept": 0.0, "broken": 2.0, "lost_in_the_exchange": 3.0}}], "broken_back_bonds_in_the_cell": 6}, "levels_eV": {"work_function_before_and_after": {"r²SCAN+rVV10": [2.8, 3.59], "RPBE": [2.63, 3.45], "rev-vdW-DF2": [3.19, 3.9]}, "its_change": {"r²SCAN+rVV10": 0.78, "RPBE": 0.82, "rev-vdW-DF2": 0.71}}, "other_structures": {"others_that_r²SCAN+rVV10_relaxed_to_within_0.01_to_0.2_eV_a_cell": 0, "some_with_other_sites_or_bonds (which needn't be the next lowest)": [{"r²SCAN+rVV10_energy_above_this_one_eV_a_cell": 0.3, "added_atoms": "5 O bonded to 2 Ti; 4 O bonded to 4 Ti; 3 O bonded to 3 Ti. Broken bonds of the surface's own: 2. New ones: 2."}, {"r²SCAN+rVV10_energy_above_this_one_eV_a_cell": 0.34, "added_atoms": "4 O bonded to 2 Ti; 4 O bonded to 3 Ti; 4 O bonded to 4 Ti. Broken bonds of the surface's own: 2. New ones: 2."}]}, "structure": {"about": "Relaxed in r²SCAN+rVV10, in Cartesian Å, and without its 32 deepest atoms.", "cell": [[8.449, 0.0, 0.0], [0.0, 8.449, 0.0], [0.0, 0.0, 26.0]], "added": ["O 2.86 2.86 10.63", "O 0.03 4.13 10.63", "O 4.13 0.03 10.63", "O 5.90 5.90 10.44", "O 2.51 5.86 10.35", "O 5.86 2.51 10.35", "O 8.27 1.92 8.26", "O 1.92 8.27 8.26", "O 6.51 8.40 8.26", "O 8.40 6.51 8.26", "O 4.37 1.94 8.24", "O 1.94 4.37 8.24"], "others": ["Ti 4.21 6.72 10.17", "Ti 6.72 4.21 10.17", "Ti 1.75 4.18 10.03", "Ti 4.18 1.75 10.03", "Ti 6.27 6.27 8.31", "N 4.25 6.47 8.31", "N 6.47 4.25 8.31", "Ti 6.37 2.25 8.29", "Ti 2.25 6.37 8.29", "Ti 0.03 0.03 8.11", "Ti 6.32 4.22 6.32", "Ti 4.22 6.32 6.32", "Ti 2.13 4.17 6.25", "Ti 4.17 2.13 6.25", "N 6.34 6.34 6.24", "N 2.11 6.34 6.24", "N 6.34 2.11 6.24", "N 0.01 0.01 6.22", "N 2.11 2.11 6.22", "Ti 0.05 2.21 6.20", "Ti 2.21 0.05 6.20", "Ti 0.00 6.23 6.20", "Ti 6.23 0.00 6.20", "N 4.22 4.22 6.19", "N 4.23 0.00 6.18", "N 0.00 4.23 6.18"]}, "run_times": ["r²SCAN+rVV10 relaxation of the starting surface in our DFT code, with other functionals' single points (64 atoms): 906 s on 16 vCPUs (AMD EPYC).", "r²SCAN+rVV10 relaxations of a gas in our DFT code, with other functionals' single points, 8 runs (1 to 4 atoms): 29 to 800 s each on 8 vCPUs (AMD EPYC).", "relaxations with the treatment undone, on the learned potential PET-MAD-S (1.6): 124 s on 32 vCPUs (AMD EPYC).", "r²SCAN+rVV10 relaxations of the surfaces that products leave behind, in our DFT code, with other functionals' single points, 2 runs (63 to 67 atoms): 399 to 3,098 s each on 32 vCPUs (AMD EPYC, Intel Xeon).", "basin hopping on the learned potentials PET-MAD-XS and PET-MAD-S (1.6), 3 runs (70 atoms): 1,419 to 2,316 s each on 16 vCPUs (AMD EPYC).", "random changes to structures, with no calculation: 12 s on 4 vCPUs (AMD EPYC).", "relaxations with a learned potential, and not DFT, 6 runs (70 atoms): 1 to 34 s each on one shared H100.", "r²SCAN+rVV10 relaxations of a coverage's candidates in our DFT code, with other functionals' single points, 3 runs (70 atoms): 729 to 2,801 s each on 32 vCPUs (AMD EPYC, Intel Xeon)."]}